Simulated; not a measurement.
{"formula": "RhTh4Se2S", "space_group": "P2/m", "property": "relaxed structure and formation energy", "method": {"name": "r²SCAN+rVV10", "program": "our DFT code"}, "notes": ["A learned potential took the relaxation's first steps, and DFT finished it. No distortion of lower symmetry was looked for, except any that an order of spins or orbitals brings, so the crystal may be unstable against one.", "The values with spin–orbit coupling rest on a further run, with no atom moved. All the others leave it out. In our tests on ThN and ThTe, the coupling raised the formation energy by 0.01 eV per atom in our DFT code, but by 0.06 and 0.03 in VASP.", "The hull is built from a list of measured and predicted phases of these elements, in the same method. Most of those were relaxed by a learned potential and then loosely by DFT, which in a few left the potential's cell as it was.", "In our tests the cohesive energies of 22 transition metals missed by 0.4 eV per atom on average, and a compound carries its elements' errors in proportion.", "In our tests the cohesive energies of Th to Cm missed by up to 1 eV per atom.", "The states at the Fermi level are averaged over about 0.1 eV.", "A label such as Th1 counts that element's sites, in the structure's order.", "The formation energy is relative to fcc Rh, fcc Th, trigonal Se and orthorhombic S₈.", "Our list of phases has no other structure of this formula, so none was compared.", "Thorium has no stable isotope, so this crystal is radioactive."], "structure": {"cell": {"a": 7.258, "b": 4.037, "c": 7.402, "beta": 109.01}, "sites": [["Rh", "1a", 0, 0, 0], ["Th", "2m", 0.257, 0, 0.7657], ["Th", "2n", 0.2318, 0.5, 0.2245], ["Se", "1f", 0, 0.5, 0.5], ["Se", "1g", 0.5, 0, 0.5], ["S", "1e", 0.5, 0.5, 0]], "relaxed_in": "r²SCAN+rVV10", "before_relaxation": {"source": "a calculated one from the Alexandria database", "space_group": "P2/m", "cell": {"a": 7.257, "b": 4.063, "c": 7.401, "beta": 108.9}, "sites": [["Rh", "1a", 0, 0, 0], ["Th", "2m", 0.258, 0, 0.7646], ["Th", "2n", 0.2355, 0.5, 0.2273], ["Se", "1f", 0, 0.5, 0.5], ["Se", "1g", 0.5, 0, 0.5], ["S", "1e", 0.5, 0.5, 0]]}}, "values": {"formation_energy_eV_per_atom": -1.635, "energy_above_hull_meV_per_atom": 5, "cohesive_energy_eV_per_atom": 6.6, "band_gap_eV": 0.0, "states_at_fermi_level_per_eV_per_atom": 0.6, "unenhanced_sommerfeld_coefficient_mJ_per_K2_per_mol_of_atoms": 1.42, "density_g_per_cm3": 9.89, "volume_Å3_per_atom": 25.63, "magnetic_order": "none", "formation_energy_with_spin_orbit_eV_per_atom": -1.632, "band_gap_with_spin_orbit_eV": 0.0, "states_at_fermi_level_with_spin_orbit_per_eV_per_atom": 0.6, "dimensions_of_bonding": 3, "is_polar": false, "nearest_neighbours_Å": {"Rh–Th": 2.8, "Th–S": 2.86, "Th–Se": 3.01}, "neighbours": {"Rh": "6 Th (4 at 2.80 and 2 at 2.93 Å) [octahedron]", "Th1": "2 S at 2.86 Å, 1 Rh at 2.93 Å and 3 Se (2 at 3.01 and 1 at 3.04 Å)", "Th2": "2 Rh at 2.80 Å, 1 S at 2.94 Å and 3 Se (1 at 3.04 and 2 at 3.07 Å) [ThSSe₃, all to one side, with angles of 82, 86, 89 and 173°]", "Se1": "6 Th (4 at 3.01 and 2 at 3.04 Å)", "Se2": "6 Th (2 at 3.04 and 4 at 3.07 Å)", "S": "6 Th (4 at 2.86 and 2 at 2.94 Å)"}, "shortest_distances_of_other_pairs_Å": {"Th–Th": 3.88}, "lowest_mixture_of_other_formulas": [{"formula": "RhTh5Se4", "space_group": "I4/m", "share_of_atoms": 0.625, "formation_energy_eV_per_atom": -1.599, "structure_is_from": "Alexandria"}, {"formula": "ThS", "space_group": "Fm-3m", "share_of_atoms": 0.25, "formation_energy_eV_per_atom": -2.076, "structure_is_from": "the Materials Project"}, {"formula": "ThRh", "space_group": "Cmcm", "share_of_atoms": 0.125, "formation_energy_eV_per_atom": -0.972, "structure_is_from": "the Materials Project"}], "energy_above_that_mixture_meV_per_atom": 5}, "notes_on_the_results": {"notes": ["Through its 3 Se and 2 S, Th1 shares edges with 8 Th, and corners with 9 Th (Th–S/Se–Th 86 to 180°). Through its 3 Se and 1 S, Th2 shares edges with 5 Th, and corners with 10 Th (Th–S/Se–Th 82 to 180°). That count leaves out Rh.", "No lower state came from starting with parallel or opposed spins."], "on_the_method": {"known_error": "On compounds with a large volume per atom in our tests, it missed measured formation enthalpies by 0.06 eV per atom and volumes by 1.7% on average. Its competing phases and elements may have used any of our builds. Put on one zero, their energies agreed within 0.13 meV per atom in nine of ten, but about one magnetic run in fifty ended in another state."}}, "run_times": {"relaxation_and_ground_state": ["The learned potential PET-MAD, first guess at the structure, which DFT may not use (8 atoms): 13 s on 4 vCPUs (AMD EPYC).", "Our DFT code, r²SCAN+rVV10 single point, 3 runs (8 atoms): from 19 s (160 k-points, light settings) to 53 s (48 k-points, spin-polarised) on 4 vCPUs (Intel Xeon), summing to 2.0 min.", "Our DFT code, r²SCAN+rVV10 single point, 9 runs: from 8 s (8 atoms, 144 k-points, spin-polarised, light settings) to 34 s (16 atoms, 72 k-points, spin-polarised, light settings) on 16 vCPUs (Intel Xeon), summing to 2.6 min.", "Our DFT code, r²SCAN+rVV10 relaxation (8 atoms, 200 k-points, 6 steps): 18 s on 16 vCPUs (Intel Xeon).", "Our DFT code, r²SCAN+rVV10 single point with band energies (8 atoms, 240 k-points, bands at 324 k-points): 15 s on 16 vCPUs (Intel Xeon).", "Our DFT code, r²SCAN+rVV10 single point with density of states (8 atoms, 96 k-points, 768-point k-mesh for the density of states): 11 s on 16 vCPUs (Intel Xeon).", "Our DFT code, r²SCAN+rVV10+SOC single point with density of states (8 atoms, 96 k-points, 768-point k-mesh for the density of states): 59 s on 16 vCPUs (Intel Xeon).", "Together these used 78 vCPU-minutes."]}}